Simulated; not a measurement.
{"formula": "LiTlHPO3", "space_group": "C2", "property": "phonon spectrum", "method": {"name": "harmonic phonons by finite displacements in r²SCAN+rVV10", "program": "The DFT code for the forces and phonopy 4.13 for the dynamical matrices, with our own scripts for the force constants, their interpolation and the sums", "known_error": "In our tests of r²SCAN on insulators without moments, the highest optical frequency at Γ, without any longitudinal shift, was typically 1.3% from the measured one (91 crystals) and the entropy at 298 K 1.2% (62), with nine in ten within about 6 and 4%, but one soft polar mode was 30% too low. Those tests had phonopy's usual interpolation, and not this one, which hasn't been tested against measurement. It's least sure for the softest sound waves, which it can make too stiff or too soft, and so for the displacements, above all in layers, chains or molecules."}, "notes": ["The force constants are from frozen waves at 6 distinct wavevectors, on a superlattice that is at least 10 Å across. One further wave was calculated apart, and the interpolation doesn't use it.", "The LO–TO splitting is from Born charges and ε∞ found by perturbation theory with r²SCAN.", "The optical frequencies at Γ are without the shift of the longitudinal modes.", "The sums over the modes are given whether or not the crystal survives to each temperature, and leave out anharmonicity and thermal expansion.", "An instability between the calculated wavevectors could be missed, as could a weak one to a uniform strain.", "The Debye temperature is that of a Debye spectrum with the same mean frequency, and can lie far from the usual one, which rests on the sound waves.", "Wavevectors q are in the reciprocal axes of the conventional cell.", "The vibrations are calculated without spin–orbit coupling, which can shift them with such heavy atoms.", "The remaining notes are on the crystal's structure and ground state.", "The gap in r²SCAN+rVV10 is typically 20 to 30% too narrow, by our tests.", "With spin–orbit coupling a gap in r²SCAN+rVV10 is usually too narrow, so it needn't be nearer the real one than the gap without."], "caution": "Some of these results are doubtful; see the notes after them.", "values": {"has_imaginary_modes": false, "highest_frequency_cm-1": 2354, "optical_frequencies_at_gamma_cm-1": [43, 51, 55, 75, 89, 90, 102, 105, 138, 140, 150, 152, 203, 225, 264, 402, 405, 420, 453, 483, 485, 496, 503, 518, 519, 559, 574, 975, 979, 1015, 1015, 1018, 1018, 1071, 1073, 1077, 1087, 2342, 2349], "highest_longitudinal_frequency_at_gamma_cm-1": 2354, "frequencies_at_zone_boundary_cm-1": {"q = (1, 0, 0)": [22, 23, 40, 41, 45, 55, 83, 85, 99, 110, 121, 135, 141, 146, 160, 200, 226, 260, 405, 405, 420, 453, 483, 488, 496, 504, 518, 523, 575, 595, 979, 984, 1016, 1017, 1018, 1020, 1075, 1076, 1084, 1109, 2351, 2351], "q = (1, 0, 1/2)": [30, 39, 42, 45, 58, 59, 92, 97, 102, 108, 148, 154, 159, 176, 183, 198, 233, 245, 397, 406, 414, 441, 486, 489, 496, 505, 522, 526, 562, 592, 978, 981, 1015, 1016, 1019, 1020, 1068, 1069, 1090, 1136, 2343, 2354], "q = (0, 0, 1/2)": [33, 37, 43, 44, 48, 57, 93, 94, 100, 110, 149, 153, 160, 163, 185, 199, 243, 252, 402, 406, 414, 441, 483, 487, 497, 504, 523, 534, 560, 585, 976, 981, 1014, 1015, 1018, 1021, 1066, 1067, 1085, 1147, 2343, 2351], "q = (1/2, 1/2, 0)": [34, 41, 44, 47, 52, 56, 88, 93, 106, 112, 132, 136, 168, 175, 182, 187, 218, 226, 392, 392, 438, 441, 489, 489, 506, 509, 518, 519, 578, 582, 977, 984, 1016, 1016, 1018, 1020, 1072, 1073, 1099, 1124, 2344, 2351], "q = (1/2, 1/2, 1/2)": [39, 41, 45, 47, 56, 57, 102, 106, 126, 129, 146, 151, 154, 156, 181, 188, 210, 212, 385, 386, 436, 438, 496, 498, 505, 506, 524, 526, 580, 580, 979, 981, 1016, 1016, 1018, 1021, 1073, 1078, 1096, 1100, 2344, 2349]}, "dispersion_cm-1": {"(ζ, 0, 0)": {"ζ = 0": [0, 0, 0, 44, 51, 55, 80, 90, 103, 105, 123, 138, 140, 150, 152, 204, 225, 264, 405, 405, 420, 453, 483, 488, 496, 504, 518, 524, 574, 596, 979, 984, 1015, 1017, 1019, 1020, 1071, 1077, 1087, 1109, 2349, 2352], "ζ = 1/2*": [15, 16, 27, 44, 47, 56, 82, 88, 101, 108, 122, 137, 140, 149, 156, 202, 226, 262, 405, 405, 420, 453, 483, 488, 496, 504, 518, 523, 574, 596, 979, 984, 1016, 1017, 1018, 1020, 1073, 1076, 1085, 1109, 2350, 2351], "ζ = 1": [22, 23, 40, 41, 45, 55, 83, 85, 99, 110, 121, 135, 141, 146, 160, 200, 226, 260, 405, 405, 420, 453, 483, 488, 496, 504, 518, 523, 575, 595, 979, 984, 1016, 1017, 1018, 1020, 1075, 1076, 1084, 1109, 2351, 2351]}, "(0, ζ, 0)": {"ζ = 0": [0, 0, 0, 43, 51, 56, 75, 89, 100, 105, 122, 138, 148, 151, 163, 203, 225, 264, 402, 420, 429, 453, 485, 491, 496, 503, 519, 529, 559, 586, 975, 980, 1015, 1017, 1018, 1020, 1073, 1077, 1087, 1131, 2342, 2352], "ζ = 1/2*": [34, 42, 45, 46, 50, 56, 89, 93, 107, 111, 134, 134, 170, 175, 183, 185, 219, 224, 391, 392, 439, 441, 489, 489, 506, 510, 516, 521, 578, 583, 977, 984, 1016, 1016, 1018, 1020, 1072, 1073, 1100, 1123, 2344, 2351], "ζ = 1": [22, 23, 40, 41, 45, 55, 83, 85, 99, 110, 121, 135, 141, 146, 160, 200, 226, 260, 405, 405, 420, 453, 483, 488, 496, 504, 518, 523, 575, 595, 979, 984, 1016, 1017, 1018, 1020, 1075, 1076, 1084, 1109, 2351, 2351]}, "(0, 0, ζ)": {"ζ = 0": [0, 0, 0, 43, 51, 55, 82, 90, 100, 103, 122, 140, 150, 152, 156, 214, 225, 265, 405, 419, 420, 453, 483, 485, 496, 518, 519, 532, 565, 574, 975, 979, 1015, 1015, 1019, 1019, 1071, 1076, 1077, 1138, 2344, 2349], "ζ = 1/4*": [21, 25, 42, 46, 50, 51, 84, 92, 114, 115, 129, 139, 151, 155, 180, 201, 234, 260, 405, 412, 417, 446, 484, 488, 494, 508, 522, 533, 561, 581, 975, 980, 1015, 1015, 1018, 1020, 1068, 1072, 1081, 1142, 2344, 2350], "ζ = 1/2": [33, 37, 43, 44, 48, 57, 93, 94, 100, 110, 149, 153, 160, 163, 185, 199, 243, 252, 402, 406, 414, 441, 483, 487, 497, 504, 523, 534, 560, 585, 976, 981, 1014, 1015, 1018, 1021, 1066, 1067, 1085, 1147, 2343, 2351]}}, "density_of_states": {"bin_width_cm-1": 200, "percent_of_modes": [38, 8, 26, 0, 5, 19, 0, 0, 0, 0, 0, 5]}, "mean_frequency_cm-1": 549, "mean_frequency_by_element_cm-1": {"Li": 445, "Tl": 51, "H": 1398, "P": 570, "O": 459}, "debye_temperature_of_the_mean_frequency_K": 1052, "widest_gap_cm-1": 1193, "branch_groups": [{"branches": 6, "range_cm-1": [0, 63], "kinetic_energy_percent": {"Tl": 91}}, {"branches": 12, "range_cm-1": [75, 265], "kinetic_energy_percent": {"O": 70, "P": 19}}, {"branches": 4, "range_cm-1": [384, 459], "kinetic_energy_percent": {"Li": 53, "O": 39}}, {"branches": 6, "range_cm-1": [480, 534], "kinetic_energy_percent": {"Li": 51, "O": 39}}, {"branches": 2, "range_cm-1": [558, 601], "kinetic_energy_percent": {"O": 52, "P": 34, "Li": 12}}, {"branches": 2, "range_cm-1": [975, 985], "kinetic_energy_percent": {"O": 85, "P": 12}}, {"branches": 4, "range_cm-1": [1014, 1021], "kinetic_energy_percent": {"H": 89}}, {"branches": 4, "range_cm-1": [1065, 1149], "kinetic_energy_percent": {"O": 55, "P": 44}}, {"branches": 2, "range_cm-1": [2342, 2354], "kinetic_energy_percent": {"H": 97}}], "zero_point_energy_meV_per_atom": 102.0, "vibrational_free_energy_meV_per_atom": {"50 K": 101, "100 K": 98, "200 K": 85, "298 K": 66, "600 K": -24, "1000 K": -193}, "vibrational_entropy_J_per_K_mol_atoms": {"50 K": 3.8, "100 K": 8.6, "200 K": 16.0, "298 K": 21.8, "600 K": 34.7, "1000 K": 45.9}, "isochoric_heat_capacity_J_per_K_mol_atoms": {"50 K": 5.2, "100 K": 8.6, "200 K": 13.0, "298 K": 15.9, "600 K": 20.7, "1000 K": 22.9}, "isochoric_specific_heat_at_298_K_J_per_g_K": 0.383, "mean_on_site_force_constant_N_per_m": {"Li": 86, "Tl": 41, "H": 144, "P": 955, "O": 319}, "rms_displacement_along_one_axis_at_298_K_Å": {"Li": 0.136, "Tl": 0.146, "H": 0.196, "P": 0.115, "O": 0.142}, "rms_displacement_along_one_axis_at_0_K_Å": {"Li": 0.082, "Tl": 0.044, "H": 0.136, "P": 0.05, "O": 0.069}, "rms_displacement_by_axis_at_298_K_Å": {"Li": {"a": 0.151, "b": 0.127, "c": 0.127}, "Tl": {"a": 0.147, "b": 0.148, "c": 0.144}, "H": {"a": 0.174, "b": 0.208, "c": 0.206}, "P": {"a": 0.121, "b": 0.113, "c": 0.112}, "O": {"a": 0.158, "b": 0.131, "c": 0.134}}}, "structure": {"cell": {"a": 14.194, "b": 5.006, "c": 5.317, "beta": 90.73}, "sites": [["Li", "4c", 0.2483, 0, 0.1843], ["Tl", "4c", 0.0891, 0.0319, 0.7497], ["H", "4c", 0.0568, 0.6013, 0.2177], ["P", "4c", 0.1429, 0.4919, 0.3083], ["O", "4c", 0.1362, 0.1904, 0.268], ["O", "4c", 0.1494, 0.5633, 0.5871], ["O", "4c", 0.2202, 0.6218, 0.1512]], "relaxed_in": "r²SCAN+rVV10", "starting_structure": "a measured one from the Crystallography Open Database"}, "ground_state": {"method": "r²SCAN+rVV10", "program": "dft", "energy_above_hull_meV_per_atom": 1, "magnetic_order": "none"}, "notes_on_the_results": {"notes": ["For the interpolation, each force constant, apart from the dipoles' part, which is summed by Ewald's method, is shared among its pair's periodic images, with weights that fall as the seventh power of their distance, and the shares are then adjusted to meet Born and Huang's conditions of rotational invariance and zero stress. That leaves the modes at the superlattice's own wavevectors as they were calculated.", "Calculated apart, the lowest mode is 7 cm⁻¹ at q = (1/4, 0, 0), where the interpolation gives 8.", "The zone's boundary is listed only where a wave doubles the cell. The softest mode there has 76% of its kinetic energy on Tl and 13% on O, and moves the atoms mostly along b. Tl moves furthest.", "The displacements are rough, since they rest on long waves that slide layers, chains or molecules past one another.", "The dispersion's lines are in the reciprocal axes of the conventional cell, and run from Γ up to the wave that doubles the primitive cell. A point with * is interpolated, which is least sure for the lowest branches, and can make a real mode imaginary, or an imaginary one real. At ζ = 0 the longitudinal modes have their shift for that direction."]}, "run_times": {"this_property": ["r²SCAN+rVV10 single point, 43 runs (14 atoms, 72 k-points): 14 to 23 s each on 4 vCPUs (AMD EPYC), summing to 13 min.", "r²SCAN+rVV10 single point, 170 runs: from 7 s (28 atoms, 36 k-points) to 80 s (112 atoms, 25 k-points) on 16 vCPUs (AMD EPYC), summing to 51 min.", "r²SCAN DFPT permittivity and Born charges with their ground state (14 atoms, 60 k-points, further k-points of its own for the field's response): 12 s on 16 vCPUs (AMD EPYC).", "phonopy, phonon spectrum and thermal properties from given force constants (14 atoms): 5 s on 4 vCPUs (AMD EPYC).", "phonopy, phonon spectrum and thermal properties from given force constants (14 atoms): 50 s on 1 vCPU (Intel Xeon).", "phonopy, phonon density of states from given force constants (14 atoms): 20 s on 1 vCPU (Intel Xeon).", "phonopy, phonon dispersion from given force constants (14 atoms): 1 s on 1 vCPU (Intel Xeon).", "Together these used 14 vCPU-hours."]}}